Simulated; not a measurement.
{"formula": "NaBrO3", "space_group": "P2_13", "property": "sound speeds, the Debye temperature, and rough estimates of the thermal conductivity", "method": {"name": "Christoffel's equation for sound, starting from the crystal as relaxed in vdW-DF2", "program": "VASP 6.6.1", "run_in": "vdW-DF2", "by_quantity": ["Debye temperature, longitudinal speed of sound, transverse speed of sound: vdW-DF2, from the elastic constants"], "in_general": "The elastic constants, from strained cells in the ground state's own method, give the speeds and the Debye temperature. Cahill's model gives the conductivity of a glass, and Slack's formula a rough one for the crystal, with no scattering calculated and the anharmonicity guessed from Poisson's ratio. In our test on 51 measured crystals, with r²SCAN's elastic constants, Slack's was typically off by a factor of 2.6, either way. The ground state's own program gives the stresses. Our own scripts fit the elastic constants to them, and apply the published formulas."}, "values": {"longitudinal_sound_speed_of_a_polycrystal_in_km/s": 4.2, "shear_sound_speed_of_a_polycrystal_in_km/s": 2.41, "Debye_mean_of_the_sound_speeds_in_km/s": 2.67, "highest_sound_speed_in_any_direction_in_km/s": 4.33, "lowest_sound_speed_in_any_direction_in_km/s": 2.3, "acoustic_impedance_of_a_polycrystal_in_MRayl": 13.4, "Debye_temperature_from_the_elastic_constants_in_K": 318, "least_lattice_thermal_conductivity_at_300_K_by_Cahill's_model_in_W/(m_K)": 0.75, "lattice_thermal_conductivity_at_300_K_by_Slack's_formula_in_W/(m_K)": 1.5}, "structure": {"cell": {"a": 6.795}, "sites": [["Na", "4a", 0.0772, 0.0772, 0.0772], ["Br", "4a", 0.4051, 0.4051, 0.4051], ["O", "12b", 0.0081, 0.2169, 0.3971]], "relaxed_in": "vdW-DF2", "starting_structure": "a measured one from the Crystallography Open Database"}, "notes_on_the_results": {"notes": ["Sound, from the elastic constants by VASP's vdW-DF2: in a polycrystal 4.20 km/s lengthwise and 2.41 in shear, from a bulk modulus of 31.7 GPa, a shear modulus of 18.5 GPa and a density of 3.19 g/cm³. Its acoustic impedance is 13.4 MRayl.", "The three waves' speeds in km/s are 4.33, 2.30 and 2.30 along a. Over all directions they range from 2.30 to 4.33.", "Debye temperature: 318 K, from a mean speed of 2.67 km/s, which is over the single crystal's directions and weights the slowest waves most.", "Cahill's model gives 0.75 W/(m K) at 300 K for the conductivity that its lattice would have as a glass, which is roughly the least that it could have.", "Slack's formula gives 1.5 W/(m K) at 300 K, for 20 atoms in the primitive cell and a Grüneisen parameter of 1.53, which is only guessed from Poisson's ratio, 0.26. No scattering of phonons was calculated."]}, "run_times": {"this_calculation": ["The learned potential PET-OMat, finite-difference Hessian to precondition DFT's relaxation, 3 runs (20 atoms): 13 to 16 s each on 4 vCPUs (AMD EPYC), summing to 42 s.", "VASP, vdW-DF2 relaxation in a fixed cell for the elastic constants, 3 runs (20 atoms, 54 k-points): from 58 s (2 steps) to 4.8 min (5 steps) on 32 vCPUs, summing to 7.9 min.", "Together these used 4.3 vCPU-hours."]}}